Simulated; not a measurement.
{"series": "Guests put into the same voids of amorphous Ta₅₀C₂₅N₂₅, in which only the guest changes", "guest": "Ga", "host": "amorphous Ta₅₀C₂₅N₂₅", "what": "One extra Ga atom, put in turn into each cell's roomiest void and the roomiest that lies 4.5 Å or more from that, and the lowest way that was found out of the place in which it comes to rest. That can be the site of a host atom, which it has pushed away. These are single hops, often uphill or with neighbours moving too, and not a path across the film.", "method": "Plane-wave PAW DFT in our DFT code, in neutral cells at the host's own lattice, with a Gaussian smearing of 0.1 eV and no vibrational terms. r²SCAN relaxed the atoms to about 0.025 eV/Å, and ran climbing-image elastic bands to 0.06, at the one k-point (¼, ¼, ¼) and without the program's default test that a top has only one unstable direction. Its energies are single points with a search for lower electronic states, on a shifted 2×2×2 mesh, with a smooth cutoff centred on 510 eV, and are extrapolated to no smearing. PBEsol and RPBE have the same structures, scaled to the host's volume in that functional, with no relaxation or search of their own, so a very low barrier can come out negative. They start from r²SCAN's state, or for a foreign guest from V to Ni afresh, with a moment on it.", "search": "The learned potential PET-MAD-S 1.6 let the guest fall, up to six times, to any lower state that it found within 2 Å or behind a barrier under 0.3 eV. It then pulled it in up to 16 directions until it rested in a well 2 Å or more away, and relaxed up to six of those paths. r²SCAN ran up to four of the lowest. From r²SCAN's start, another learned potential then made bands to up to 32 points around the guest, and r²SCAN ran up to three of the lowest. Where r²SCAN met a lower start, both searches proposed again from there, for up to six rounds in all. r²SCAN's lowest band from the last start that moves the guest 1.8 Å or more is given, with any that ends in a well preferred. In 1 of the voids a like guest's result pointed to a much lower path or site, so its path, or its whole structure with this guest in its place, was tried too, with more rounds from any lower start. ", "definitions": "The solution energy is the cell's with the guest, less the host's and that of an atom of the guest's element. Where the host relaxed to a lower state once the guest was taken out, that state is the reference (host_settled_by_eV). The barrier is the path's top over its start, and the top over the element is the sum of those two. Any settling of the glass along the path counts in its top and end. An element's reference is its crystal, relaxed in each functional: orthorhombic (α) Ga. A rate is (kT/h) exp(−barrier/kT), with that prefactor assumed, for a guest that is already at the start. It ignores the hop back, and so is no rate of diffusion. Neighbours lie within 0.45 Å of the sum of the two covalent radii. Charges and volumes are Bader's, and are null where the program warned of unstable basins at or beside the guest, and for Be, whose charges proved erratic. Moments are Hirshfeld's, and in a host that is otherwise no magnet a small one on the cell alone may be an artefact. atoms_near lists those within 3.6 Å of the guest, by their x, y and z from it in Å. band is at the one k-point, and gives each image's distance of the guest from its start in Å, and its energy in eV. Of the other bands, an unfinished one was usually stopped as too high, so its top is no saddle, and one to no well ends under 0.05 eV below its top. band's_warnings are the program's own codes. estimated_change_at_a_relaxed_volume_eV comes from the pressures and the bulk modulus, and isn't included in any value.", "lab_check": "This missed its check. It rests on three loose measurements of Cu's activation energy, with a mark of 25% on average. The last probably includes the energy of solution, and our mean top over the element is 58% under it. We found no value that we could use for amorphous Ta–N, Ta–Si–N, Ti–Si–N, W–N or a carbide. In 32 scored cases in metallic glasses the same barrier was on average 53% off, and too low in all. So these single hops' barriers and rates shouldn't be taken for those of long-range diffusion. No solution energy was checked.", "known_errors": "Sites differ, so in nitrides and carbides a case's mean solution energy has a standard error of about 0.24 eV (34% of its typical size), and its mean barrier one of 0.23 eV (18%). In other hosts those are 0.16 eV (26%) and 0.18 eV (16%). A missed path leaves a barrier too high, and a missed site leaves a solution energy too high and usually its barrier too low. A settling of the glass that no run exposed counts as binding, and leaves a solution energy too low. The later rounds of the search lowered the first round's top by over 0.1 eV in 161 of 791 voids. In 5% of hops the motion across the top is chiefly the host's, so the barrier of the guest's own step may differ. In 15 cases, a search twice as hard from another seed moved 90 solution energies by a mean of 0.24 eV (31% of their mean size): 22 down and 14 up by over 0.1 eV, and at worst by 2.0. It moved 88 barriers by a mean of 0.29 eV (22% of their mean size): 22 down and 24 up by over 0.1 eV, and at worst by 2.5. It moved those 15 cases' mean barriers by a mean of 0.16 eV (12% of their mean size). Going from the one k-point to the mesh moved 1309 barriers of voids and vacancies by a mean of 0.05 eV (5% of their mean size), and a 3×3×3 mesh then moved 16 voids' barriers by a mean of 0.02 eV (1% of their mean size). VASP's r²SCAN, on the same structures, differed from 23 barriers by a mean of 0.005 eV (0.5% of their mean size). The test of a top's order left 13 voids' barriers unchanged, 12 of them in metallic glasses. Three more, in trial cells of nitrides, gave no comparison, as the repeat found a lower start. No larger cell was tried.", "the_host": {"cells": "3 periodic cells with no surface, chosen from four or five for a low energy and no strong Bragg peak, though so small a cell can be partly ordered or demixed. Learned potentials quenched them from the melt (NEP89, under 1 GPa, at about 800 K/ps; PET-MAD-S 1.6 at about 400 K/ps), with springs to keep hot anions from pairing. The learned PET-MAD-S 1.6 annealed each briefly and kept whichever of 370 or more local disturbances, swaps of unlike atoms among them, lowered it, and r²SCAN relaxed it to about zero stress. Such a glass can still settle further, and a deposited film can be more porous, less pure or crystalline.", "atoms_in_a_cell": {"C": 28, "N": 28, "Ta": 56}, "in_r²SCAN_without_spin": {"density_g_cm3": 13.26, "one_cell's_rough_bulk_modulus_GPa": 240, "states_at_the_Fermi_level_per_eV_and_atom": 0.29, "mean_Bader_charges_e": {"C": -1.75, "N": -1.7, "Ta": 1.73}}}, "over_the_voids": {"solution_energy_eV": {"count": 6, "mean": {"PBEsol": 0.48, "RPBE": 0.92}, "r²SCAN's_range": [0.38], "r²SCAN's_standard_error": 0.12, "methods'_agreement_beyond_0.05_eV": {"on_each_member's_sign": {"agree": 5, "disagree": 0, "too_close_to_tell": 1}, "on_each_pair's_order": {"agree": 12, "disagree": 0, "too_close_to_tell": 3}}}, "barrier_eV": {"count": 6, "mean": {"r²SCAN": 2.19, "PBEsol": 2.27, "RPBE": 2.01}, "r²SCAN's_range": [3.2], "r²SCAN's_standard_error": 0.22, "methods'_agreement_beyond_0.05_eV": {"on_each_member's_sign": {"agree": 6, "disagree": 0}, "on_each_pair's_order": {"agree": 10, "disagree": 1, "too_close_to_tell": 4}}}, "top_over_the_element_eV": {"count": 6, "mean": {"PBEsol": 2.75, "RPBE": 2.93}, "r²SCAN's_range": [3.8], "r²SCAN's_standard_error": 0.23, "methods'_agreement_beyond_0.05_eV": {"on_each_member's_sign": {"agree": 6, "disagree": 0}, "on_each_pair's_order": {"agree": 10, "disagree": 2, "too_close_to_tell": 3}}}}, "voids": [{"cell": 1, "solution_energy_eV": {"r²SCAN": 1.0, "PBEsol": 0.4, "RPBE": 1.07}, "barrier_eV": {"r²SCAN": 2.06, "PBEsol": 1.97, "RPBE": 1.77}, "top_over_the_element_eV": {"r²SCAN": 3.06, "PBEsol": 2.36, "RPBE": 2.84}, "end_over_start_eV": {"r²SCAN": 1.5, "PBEsol": 1.54, "RPBE": 1.28}, "barrier_in_VASP_on_the_same_structures_eV": {"r²SCAN": 2.08}, "log10_of_the_hop's_rate_per_s": {"100 °C": {"r²SCAN": -14.9, "PBEsol": -13.7, "RPBE": -11.0, "spread": 3.9}, "400 °C": {"r²SCAN": -2.3, "PBEsol": -1.6, "RPBE": -0.1, "spread": 2.2}}, "in_r²SCAN": {"start's_distance_from_the_void_Å": 1.9, "at_the_start": {"neighbours": {"C": {"count": 1, "shortest_Å": 1.96, "mean_Å": 1.96}, "Ta": {"count": 6, "shortest_Å": 2.62, "mean_Å": 2.71}}, "charge_e": -0.23, "volume_Å³": 16.2, "moment_μB": 0.0}, "host_atoms_displaced_over_1_Å_at_the_start": {"C": 1, "N": 1}, "rise_in_the_cell's_pressure_on_insertion_GPa": 0.87, "estimated_change_at_a_relaxed_volume_eV": {"solution_energy": -0.02, "barrier": -0.08}, "at_the_top": {"neighbours": {"C": {"count": 1, "shortest_Å": 1.86, "mean_Å": 1.86}, "Ta": {"count": 7, "shortest_Å": 2.49, "mean_Å": 2.89}}, "charge_e": 0.01, "volume_Å³": 16.0, "moment_μB": 0.0}, "moving_most_across_the_top": "C, 1.9 Å from the guest", "at_the_end": {"neighbours": {"C": {"count": 2, "shortest_Å": 2.12, "mean_Å": 2.24}, "Ta": {"count": 7, "shortest_Å": 2.65, "mean_Å": 2.94}}, "charge_e": -0.22, "volume_Å³": 18.3, "moment_μB": 0.0}, "jump_Å": 2.19, "neighbours_left_behind": 4, "other_atoms_that_moved_over_1_Å": ["C 1.6"], "band": [[0.0, 0.0], [0.5, 0.51], [1.3, 0.93], [1.8, 0.92], [1.9, 1.42], [2.1, 2.14], [2.3, 1.48], [2.3, 0.82], [2.3, 1.6], [2.2, 1.9], [2.2, 1.59]], "band's_warnings": ["neb_end_point"], "other_bands'_tops_eV": ["3.54 (unfinished)", "4.99 (unfinished)", "5.07 (unfinished)"], "moved_with_spin": false, "rise_in_the_cell's_pressure_from_start_to_top_GPa": 1.3}}, {"cell": 1, "took_the_site_of_a_host_atom": "Ta", "solution_energy_eV": {"r²SCAN": 0.6, "PBEsol": 0.27, "RPBE": 0.75}, "barrier_eV": {"r²SCAN": 3.2, "PBEsol": 3.42}, "top_over_the_element_eV": {"r²SCAN": 3.8, "PBEsol": 3.69, "RPBE": 3.8}, "end_over_start_eV": {"r²SCAN": 0.74, "PBEsol": 0.75, "RPBE": 0.73}, "log10_of_the_hop's_rate_per_s": {"100 °C": {"r²SCAN": -30.3, "PBEsol": -33.3, "RPBE": -28.3, "spread": 5.0}, "400 °C": {"r²SCAN": -10.8, "PBEsol": -12.5, "RPBE": -9.7, "spread": 2.8}}, "in_r²SCAN": {"start's_distance_from_the_void_Å": 2.2, "at_the_start": {"neighbours": {"C": {"count": 2, "shortest_Å": 2.06, "mean_Å": 2.08}, "Ta": {"count": 7, "shortest_Å": 2.73, "mean_Å": 2.99}}, "charge_e": 0.18, "volume_Å³": 16.4, "moment_μB": 0.0}, "host_atoms_displaced_over_1_Å_at_the_start": {"C": 1, "N": 2, "Ta": 3}, "rise_in_the_cell's_pressure_on_insertion_GPa": 2.21, "estimated_change_at_a_relaxed_volume_eV": {"solution_energy": -0.1, "barrier": -0.18}, "at_the_top": {"neighbours": {"N": {"count": 1, "shortest_Å": 2.37, "mean_Å": 2.37}, "Ta": {"count": 7, "shortest_Å": 2.4, "mean_Å": 2.77}}, "charge_e": -0.42, "volume_Å³": 16.3, "moment_μB": 0.0}, "moving_most_across_the_top": "the guest", "at_the_end": {"neighbours": {"C": {"count": 1, "shortest_Å": 2.28, "mean_Å": 2.28}, "N": {"count": 2, "shortest_Å": 2.0, "mean_Å": 2.17}, "Ta": {"count": 9, "shortest_Å": 2.83, "mean_Å": 3.02}}, "charge_e": 0.53, "volume_Å³": 13.4, "moment_μB": 0.0}, "jump_Å": 4.24, "neighbours_left_behind": 6, "other_atoms_that_moved_over_1_Å": ["Ta 2.3", "Ta 1.3", "N 1.0"], "band": [[0.0, 0.0], [0.1, 0.28], [0.1, 0.21], [0.1, 0.15], [0.1, 0.24], [1.0, 0.83], [1.9, 2.25], [2.7, 3.36], [3.6, 2.64], [4.1, 1.72], [4.2, 0.97]], "other_bands'_tops_eV": ["3.52 (unfinished)", "5.19 (unfinished)", "6.30 (unfinished)"], "moved_with_spin": false, "rise_in_the_cell's_pressure_from_start_to_top_GPa": 1.64}}, {"cell": 2, "solution_energy_eV": {"PBEsol": 0.68}, "barrier_eV": {"PBEsol": 2.21, "RPBE": 1.96}, "top_over_the_element_eV": {"PBEsol": 2.89, "RPBE": 2.99}, "end_over_start_eV": {"PBEsol": -0.3, "RPBE": -0.22}, "log10_of_the_hop's_rate_per_s": {"100 °C": {"r²SCAN": -16.8, "PBEsol": -17.0, "RPBE": -13.6, "spread": 3.4}, "400 °C": {"r²SCAN": -3.3, "PBEsol": -3.4, "RPBE": -1.5, "spread": 1.9}}, "in_r²SCAN": {"start's_distance_from_the_void_Å": 0.6, "at_the_start": {"neighbours": {"C": {"count": 1, "shortest_Å": 2.16, "mean_Å": 2.16}, "N": {"count": 1, "shortest_Å": 2.11, "mean_Å": 2.11}, "Ta": {"count": 9, "shortest_Å": 2.6, "mean_Å": 2.95}}, "charge_e": 0.13, "volume_Å³": 13.6, "moment_μB": 0.0}, "host_atoms_displaced_over_1_Å_at_the_start": {}, "rise_in_the_cell's_pressure_on_insertion_GPa": 1.6, "estimated_change_at_a_relaxed_volume_eV": {"solution_energy": 0.01, "barrier": -0.1}, "at_the_top": {"neighbours": {"C": {"count": 1, "shortest_Å": 2.36, "mean_Å": 2.36}, "Ta": {"count": 4, "shortest_Å": 2.45, "mean_Å": 2.58}}, "charge_e": -0.1, "volume_Å³": 16.8, "moment_μB": 0.0}, "moving_most_across_the_top": "the guest", "at_the_end": {"neighbours": {"C": {"count": 1, "shortest_Å": 2.0, "mean_Å": 2.0}, "Ta": {"count": 8, "shortest_Å": 2.6, "mean_Å": 2.74}}, "charge_e": -0.42, "volume_Å³": 14.7, "moment_μB": 0.0}, "jump_Å": 3.85, "neighbours_left_behind": 8, "other_atoms_that_moved_over_1_Å": ["C 1.5"], "band": [[0.0, 0.0], [0.5, 0.61], [0.6, 0.64], [1.0, 0.86], [2.4, 2.21], [3.1, 1.49], [3.3, 1.25], [3.5, 0.66], [3.5, 0.43], [3.7, 0.02], [3.9, -0.26]], "other_bands'_tops_eV": ["2.21", "2.84 (unfinished)", "2.96 (unfinished)", "3.28 (unfinished)"], "moved_with_spin": false, "rise_in_the_cell's_pressure_from_start_to_top_GPa": 1.94}}, {"cell": 2, "solution_energy_eV": {"PBEsol": 0.89, "RPBE": 1.14}, "barrier_eV": {"PBEsol": 2.06, "RPBE": 1.79}, "top_over_the_element_eV": {"PBEsol": 2.95, "RPBE": 2.92}, "end_over_start_eV": {"PBEsol": 1.63, "RPBE": 1.36}, "log10_of_the_hop's_rate_per_s": {"100 °C": {"r²SCAN": -13.2, "PBEsol": -15.0, "RPBE": -11.3, "spread": 3.7}, "400 °C": {"r²SCAN": -1.3, "PBEsol": -2.3, "RPBE": -0.2, "spread": 2.1}}, "in_r²SCAN": {"start's_distance_from_the_void_Å": 0.1, "at_the_start": {"neighbours": {"N": {"count": 1, "shortest_Å": 2.15, "mean_Å": 2.15}, "Ta": {"count": 7, "shortest_Å": 2.56, "mean_Å": 2.76}}, "charge_e": -0.2, "volume_Å³": 14.5, "moment_μB": 0.0}, "host_atoms_displaced_over_1_Å_at_the_start": {}, "rise_in_the_cell's_pressure_on_insertion_GPa": 1.88, "estimated_change_at_a_relaxed_volume_eV": {"solution_energy": 0.01, "barrier": -0.07}, "at_the_top": {"neighbours": {"C": {"count": 2, "shortest_Å": 2.31, "mean_Å": 2.31}, "N": {"count": 1, "shortest_Å": 1.86, "mean_Å": 1.86}, "Ta": {"count": 7, "shortest_Å": 2.48, "mean_Å": 2.98}}, "charge_e": 0.42, "volume_Å³": 13.5, "moment_μB": 0.0}, "moving_most_across_the_top": "the guest", "at_the_end": {"neighbours": {"C": {"count": 1, "shortest_Å": 2.03, "mean_Å": 2.03}, "N": {"count": 1, "shortest_Å": 1.95, "mean_Å": 1.95}, "Ta": {"count": 7, "shortest_Å": 2.61, "mean_Å": 2.89}}, "charge_e": 0.49, "volume_Å³": 12.5, "moment_μB": 0.0}, "jump_Å": 2.11, "neighbours_left_behind": 4, "other_atoms_that_moved_over_1_Å": ["Ta 1.3"], "band": [[0.0, 0.0], [0.2, 0.15], [0.2, 0.81], [0.6, 1.32], [1.1, 1.86], [1.7, 1.54], [2.1, 1.32]], "other_bands'_tops_eV": ["1.87", "4.74 (unfinished)", "3.41 (unfinished)"], "moved_with_spin": false, "rise_in_the_cell's_pressure_from_start_to_top_GPa": 1.36}}, {"cell": 3, "doubts": ["Some of these results are doubtful; see the notes after them."], "solution_energy_eV": {"r²SCAN": 0.38, "PBEsol": 0.02, "RPBE": 0.45}, "barrier_eV": {"PBEsol": 1.92, "RPBE": 1.56}, "top_over_the_element_eV": {"PBEsol": 1.94, "RPBE": 2.01}, "end_over_start_eV": {"PBEsol": 1.45, "RPBE": 0.99}, "log10_of_the_hop's_rate_per_s": {"100 °C": {"r²SCAN": -9.6, "PBEsol": -13.0, "RPBE": -8.2, "spread": 4.8}, "400 °C": {"r²SCAN": 0.7, "PBEsol": -1.2, "RPBE": 1.5, "spread": 2.7}}, "host_settled_by_eV": {"r²SCAN": 0.38}, "in_r²SCAN": {"start's_distance_from_the_void_Å": 0.3, "at_the_start": {"neighbours": {"C": {"count": 2, "shortest_Å": 2.22, "mean_Å": 2.31}, "Ta": {"count": 10, "shortest_Å": 2.58, "mean_Å": 2.93}}, "charge_e": 0.11, "volume_Å³": 13.1, "moment_μB": 0.0}, "host_atoms_displaced_over_1_Å_at_the_start": {"N": 1}, "rise_in_the_cell's_pressure_on_insertion_GPa": 1.29, "estimated_change_at_a_relaxed_volume_eV": {"solution_energy": -0.02, "barrier": -0.15}, "at_the_top": {"neighbours": {"C": {"count": 2, "shortest_Å": 2.18, "mean_Å": 2.2}, "Ta": {"count": 6, "shortest_Å": 2.44, "mean_Å": 2.69}}, "charge_e": -0.1, "volume_Å³": 14.9, "moment_μB": 0.0}, "moving_most_across_the_top": "the guest", "at_the_end": {"neighbours": {"N": {"count": 1, "shortest_Å": 2.04, "mean_Å": 2.04}, "Ta": {"count": 8, "shortest_Å": 2.55, "mean_Å": 2.82}}, "charge_e": -0.26, "volume_Å³": 15.1, "moment_μB": 0.0}, "jump_Å": 3.43, "neighbours_left_behind": 9, "other_atoms_that_moved_over_1_Å": ["C 1.7"], "band": [[0.0, 0.0], [0.1, 0.46], [0.3, 0.39], [0.3, 0.94], [0.3, 0.62], [0.3, 0.68], [0.3, 0.35], [1.2, 1.64], [2.4, 1.76], [3.0, 1.53], [3.4, 1.25]], "other_bands'_tops_eV": ["1.76", "1.93", "1.93 (unfinished)", "2.91 (unfinished)", "3.84 (unfinished)"], "moved_with_spin": false, "rise_in_the_cell's_pressure_from_start_to_top_GPa": 1.96}, "notes_on_the_results": {"doubts": ["The host settled by 0.4 eV around this guest, so its cell is no longer quite the one that other guests met."]}}, {"cell": 3, "doubts": ["Some of these results are doubtful; see the notes after them."], "solution_energy_eV": {"r²SCAN": 0.95, "PBEsol": 0.6, "RPBE": 1.07}, "end_over_start_eV": {"PBEsol": 1.4, "RPBE": 1.2}, "log10_of_the_hop's_rate_per_s": {"100 °C": {"r²SCAN": -15.4, "PBEsol": -14.8, "RPBE": -13.1, "spread": 2.3}, "400 °C": {"r²SCAN": -2.5, "PBEsol": -2.2, "RPBE": -1.3, "spread": 1.2}}, "host_settled_by_eV": {"r²SCAN": 0.38}, "in_r²SCAN": {"start's_distance_from_the_void_Å": 0.1, "at_the_start": {"neighbours": {"N": {"count": 2, "shortest_Å": 1.94, "mean_Å": 2.12}, "Ta": {"count": 8, "shortest_Å": 2.55, "mean_Å": 2.83}}, "charge_e": 0.34, "volume_Å³": 12.1, "moment_μB": 0.0, "atoms_near": "N -0.94 -0.64 1.58; N -1.84 1.36 -0.13; N 1.41 -1.81 0.97; Ta -0.25 2.08 -1.46; Ta 0.98 -0.08 2.47; C 2.03 1.25 -1.21; Ta 0.00 -1.18 -2.40; Ta 2.72 -0.47 -0.06; Ta -1.06 -2.54 0.63; Ta 1.60 2.22 0.79; C -1.84 -1.60 -1.52; N -0.72 0.69 -2.82; N 0.00 1.91 2.35; Ta -2.63 0.43 1.55; N 1.96 -1.53 -1.83; Ta -2.64 0.49 -1.84; Ta -1.36 3.15 1.05"}, "host_atoms_displaced_over_1_Å_at_the_start": {"N": 1}, "rise_in_the_cell's_pressure_on_insertion_GPa": 1.26, "estimated_change_at_a_relaxed_volume_eV": {"solution_energy": -0.02, "barrier": 0.0}, "at_the_top": {"neighbours": {"N": {"count": 2, "shortest_Å": 2.05, "mean_Å": 2.08}, "Ta": {"count": 8, "shortest_Å": 2.65, "mean_Å": 2.89}}, "charge_e": 0.28, "volume_Å³": 14.1, "moment_μB": 0.0}, "moving_most_across_the_top": "Ta, 2.6 Å from the guest", "at_the_end": {"neighbours": {"N": {"count": 2, "shortest_Å": 1.92, "mean_Å": 1.99}, "Ta": {"count": 7, "shortest_Å": 2.64, "mean_Å": 3.03}}, "charge_e": 0.57, "volume_Å³": 13.8, "moment_μB": 0.0}, "jump_Å": 2.45, "neighbours_left_behind": 6, "other_atoms_that_moved_over_1_Å": ["Ta 2.0", "Ta 1.6"], "band": [[0.0, 0.0], [0.1, 0.76], [0.2, 0.82], [0.2, 1.09], [0.5, 0.89], [1.2, 2.07], [1.3, 1.29], [1.9, 1.13], [1.6, 1.3], [1.8, 1.57], [2.5, 1.4]], "band's_warnings": ["neb_end_point"], "other_bands'_tops_eV": ["2.75", "2.83", "2.83", "2.83", "3.01", "2.82 (unfinished)", "3.01 (unfinished)"], "proposed_paths_that_gave_no_band": 1, "moved_with_spin": false, "rise_in_the_cell's_pressure_from_start_to_top_GPa": 0.02}, "notes_on_the_results": {"doubts": ["The host settled by 0.4 eV around this guest, so its cell is no longer quite the one that other guests met."]}}], "run_times": ["a search for paths on the learned potential PET-MAD-S 1.6 (113 atoms): 4,301 s on 16 vCPUs (AMD EPYC).", "r²SCAN relaxations and elastic bands in our DFT code, for a guest in a void, 18 runs (113 atoms): 16 to 248 s each on one H100.", "searches for saddles and their ends with a learned potential, and not DFT, 8 runs (113 atoms): 21 to 74 s each on one shared H100.", "searches for lower electronic states, and single points in r²SCAN, PBEsol and RPBE, in our DFT code, 9 runs (112 to 113 atoms): 44 to 119 s each on one H100.", "a search for paths on the learned potential PET-MAD-S 1.6, 2 runs (113 atoms): 2,207 to 2,939 s each on 4 vCPUs (AMD EPYC, Intel Xeon).", "r²SCAN relaxation of an element's crystal in our DFT code (4 atoms): 23 s on 8 vCPUs (AMD EPYC).", "PBEsol relaxation of an element's crystal in our DFT code (4 atoms): 18 s on 8 vCPUs (AMD EPYC).", "RPBE relaxation of an element's crystal in our DFT code (4 atoms): 18 s on 8 vCPUs (AMD EPYC).", "searches for lower electronic states, and single points in r²SCAN, PBEsol and RPBE, in our DFT code, 2 runs (112 atoms): 37 to 47 s each on one H200."]}